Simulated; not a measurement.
{"formula": "ZrB2", "space_group": "P6/mmm", "property": "electron–phonon coupling and superconductivity", "method": {"name": "Harmonic phonons and their coupling to the electrons by linear response in r²SCAN, without spin–orbit coupling, and then the isotropic Eliashberg equations, with an assumed μ* of 0.13, the conventional value (arXiv:cond-mat/9604124), which we take at the phonons' root mean square energy", "program": "dft", "known_error": "In our tests on 39 superconductors it gave 0.3 to 5.5 times the measured transition temperature, and typically 1.3 times, on 20 its λ was typically 1.5 times the value inferred from experiment, and a few metals that hardly superconduct, or don't, got transitions of up to 12 K."}, "notes": ["The mesh of phonons stands for a supercell 13 Å wide. The electrons' smearing of 0.4 eV, with which the phonons were calculated, can hide a weak charge-density wave.", "A transition temperature of zero means that none was found down to 0.1 K."], "structure": {"cell": {"a": 3.168, "c": 3.551}, "sites": [["Zr", "1a", 0, 0, 0], ["B", "2d", "1/3", "2/3", 0.5]], "relaxed_in": "r²SCAN", "starting_structure": "a measured one from the Crystallography Open Database"}, "values": {"electron_phonon_coupling_lambda": 0.13, "lambda_by_the_element_that_moves": {"Zr": 0.07, "B": 0.06}, "three_lowest_branches_share_of_lambda_percent": 52, "most_strongly_coupled_share_of_the_zone_that_gives_half_of_lambda_percent": 31, "superconducting_temperature_K": 0.0, "superconducting_temperature_at_other_mu_star_K": {"0.10": 0, "0.16": 0}, "superconducting_temperature_anisotropic_K": 0.0, "sommerfeld_coefficient_with_phonon_enhancement_mJ_per_K2_per_mol_of_formula_units": 0.72, "states_of_both_spins_at_fermi_level_per_eV_per_atom": 0.09, "plasma_energy_eV": 4.5, "root_mean_square_fermi_speed_1e6_m_per_s": 0.95, "coupling_weighted_logarithmic_mean_phonon_energy_meV": 45, "coupling_weighted_root_mean_square_phonon_energy_meV": 56, "lambda_times_mean_square_phonon_energy_meV2": 400, "phonon_energy_below_which_half_of_lambda_lies_meV": 34, "highest_phonon_energy_meV": 98}, "measured": ["Measured: Sommerfeld coefficient 0.31 mJ/(K²·mol of atoms)."], "ground_state": {"method": "r²SCAN", "program": "dft", "energy_above_hull_meV_per_atom": 0, "magnetic_order": "none"}, "notes_on_the_results": {"notes": ["With an eighth of the points on the mesh for the Fermi surface, λ comes out 8% lower. That is usually mostly the coarser mesh's own error, and no error bar. The full mesh's density of states is within 3% of the converged one. The phonons' own mesh wasn't refined."]}, "run_times": {"this_property": ["r²SCAN single point (3 atoms, 7×7×7 k-mesh): 1 s on 4 vCPUs (Intel Xeon 6975P-C).", "r²SCAN relaxation, 2 runs (3 atoms, 4 steps): 4 s (1,584 k-points) and 19 s (8,379 k-points) on 4 vCPUs (Intel Xeon 6975P-C).", "r²SCAN DFPT electron–phonon coupling with its ground state, Boltzmann resistivity and Eliashberg equations (3 atoms, 12×12×12 k-mesh, 4×4×4 q-mesh, 30×30×30 fine k- and q-mesh): 6.9 min on 16 vCPUs (AMD EPYC).", "Together these used 1.9 vCPU-hours."]}}